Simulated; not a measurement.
{"series": "Single impacts of Cl at 25 eV on a rearranged form of amorphous Si₃N₄ with NH₂ and NH, along the normal", "what_changes": "the aim", "about": "These values are gathered from the members' own records, and the series may have further members that aren't given here. A pair of members is compared in the methods that have both. The methods disagree on it if two put it in opposite orders, each by more than any stated margin, and it's otherwise too close to tell if one is within that margin. Signs are counted likewise. A percentage is null where the mean size is within the margin. Agreement between methods doesn't show that they're right.", "quantities": [{"quantity": "the share of its energy that the projectile takes away, in %", "methods_and_checks": ["Each value is from one trajectory of a neutral atom into a slab at rest, by Born–Oppenheimer dynamics in VASP in the functional that is named. It hasn't been checked against measurements. The periodic cells are small, which can change what leaves and the damage. Such cells were tested against much larger ones with Ar, on a learned potential. Where either cell lost an atom off its top, both lost as many in about 70%. The counts of broken bonds differed by 28% of their mean. Bonds are judged by distance."], "members": [{"member": "a point 0.1 Å from the highest Si atom", "note": "In r²SCAN: The Cl stays, and once relaxed lies level with the host's top, bonded to 1 Si (2.09 Å). Knocked off the top: H. Once relaxed, atoms of the slab that have moved by over 1 Å: 2 N and 2 H (the deepest began 1.4 Å beneath the host's top). The furthest move is 1.60 Å. Bonds between its remaining atoms that are broken: 2 Si–N. New ones: 1 Si–N (1.80 Å). Its own record lists a doubt.", "r²SCAN": 0.0}, {"member": "point 1 of an evenly scattered sequence", "note": "In r²SCAN: The Cl stays, and once relaxed lies 1.3 Å beneath the host's top, 2.25 Å from the nearest H. Nothing leaves within 556 fs. Once relaxed, atoms of the slab that have moved by over 1 Å: 1 H (it began 1.4 Å beneath the host's top). The furthest move is 1.05 Å. Bonds between its remaining atoms that are broken: none. New ones: none.", "r²SCAN": 0.0}]}, {"quantity": "the projectile's greatest depth beneath the host's highest atom, in Å", "methods_and_checks": ["Each value is from one trajectory of a neutral atom into a slab at rest, by Born–Oppenheimer dynamics in VASP in the functional that is named. It hasn't been checked against measurements."], "members": [{"member": "a point 0.1 Å from the highest Si atom", "note": "Its own record lists a doubt.", "r²SCAN": 0.69}, {"member": "point 1 of an evenly scattered sequence", "r²SCAN": 4.43}]}, {"quantity": "the greatest kinetic energy of any of the slab's atoms, in eV", "methods_and_checks": ["Each value is from one trajectory of a neutral atom into a slab at rest, by Born–Oppenheimer dynamics in VASP in the functional that is named. It hasn't been checked against measurements."], "members": [{"member": "a point 0.1 Å from the highest Si atom", "note": "Its own record lists a doubt.", "r²SCAN": 4.97}, {"member": "point 1 of an evenly scattered sequence", "r²SCAN": 3.86}]}, {"quantity": "the potential energy at the step with the greatest force on the projectile, in eV", "methods_and_checks": ["Single points in VASP on structures from one r²SCAN trajectory for each member, counted from the slab at rest and the projectile far away. All the methods share those structures, and what an impact leaves is partly chance, so their agreement doesn't make a jump between members a trend. No such energy has been checked against a measurement."], "members": [{"member": "a point 0.1 Å from the highest Si atom", "note": "Its own record lists a doubt.", "r²SCAN": 10.83, "r²SCAN+rVV10": 10.6, "PBEsol": 10.47, "RPBE": 11.64}, {"member": "point 1 of an evenly scattered sequence", "r²SCAN": 10.88, "r²SCAN+rVV10": 10.64, "PBEsol": 9.89, "RPBE": 11.54}], "agreement": {"margin": 0.2, "all methods": {"on_each_member's_sign": {"agree": 2, "disagree": 0}, "on_each_pair's_order": {"agree": 0, "disagree": 0, "too_close_to_tell": 1}}, "r²SCAN+rVV10 against r²SCAN": {"on_each_member's_sign": {"agree": 2, "disagree": 0}, "on_each_pair's_order": {"agree": 0, "disagree": 0, "too_close_to_tell": 1}, "mean_difference": -0.235, "mean_absolute_difference_as_percent_of_the_mean_size": 2.2, "mean_absolute_difference_in_changes_between_members_as_percent_of_their_mean_size": null}, "PBEsol against r²SCAN": {"on_each_member's_sign": {"agree": 2, "disagree": 0}, "on_each_pair's_order": {"agree": 0, "disagree": 0, "too_close_to_tell": 1}, "mean_difference": -0.675, "mean_absolute_difference_as_percent_of_the_mean_size": 6.2, "mean_absolute_difference_in_changes_between_members_as_percent_of_their_mean_size": null}, "RPBE against r²SCAN": {"on_each_member's_sign": {"agree": 2, "disagree": 0}, "on_each_pair's_order": {"agree": 0, "disagree": 0, "too_close_to_tell": 1}, "mean_difference": 0.735, "mean_absolute_difference_as_percent_of_the_mean_size": 6.8, "mean_absolute_difference_in_changes_between_members_as_percent_of_their_mean_size": null}}}, {"quantity": "the lasting energy of the relaxed slab and of all that left it, in eV", "methods_and_checks": ["Single points in VASP on structures from one r²SCAN trajectory for each member, counted from the slab at rest and the projectile far away. All the methods share those structures, and what an impact leaves is partly chance, so their agreement doesn't make a jump between members a trend. No such energy has been checked against a measurement. The periodic cells are small, which can change what leaves and the damage. Such cells were tested against much larger ones with Ar, on a learned potential. Where either cell lost an atom off its top, both lost as many in about 70%. The counts of broken bonds differed by 28% of their mean. Bonds are judged by distance."], "members": [{"member": "a point 0.1 Å from the highest Si atom", "note": "Its own record lists a doubt.", "r²SCAN": 2.36, "r²SCAN+rVV10": 2.22, "PBEsol": 2.49, "RPBE": 2.38}, {"member": "point 1 of an evenly scattered sequence", "r²SCAN": -1.19, "r²SCAN+rVV10": -1.35, "PBEsol": -1.49, "RPBE": -0.97}], "agreement": {"margin": 0.3, "all methods": {"on_each_member's_sign": {"agree": 2, "disagree": 0}, "on_each_pair's_order": {"agree": 1, "disagree": 0}}, "r²SCAN+rVV10 against r²SCAN": {"on_each_member's_sign": {"agree": 2, "disagree": 0}, "on_each_pair's_order": {"agree": 1, "disagree": 0}, "mean_difference": -0.15, "mean_absolute_difference_as_percent_of_the_mean_size": 8.5, "mean_absolute_difference_in_changes_between_members_as_percent_of_their_mean_size": 0.6}, "PBEsol against r²SCAN": {"on_each_member's_sign": {"agree": 2, "disagree": 0}, "on_each_pair's_order": {"agree": 1, "disagree": 0}, "mean_difference": -0.085, "mean_absolute_difference_as_percent_of_the_mean_size": 12.1, "mean_absolute_difference_in_changes_between_members_as_percent_of_their_mean_size": 12.1}, "RPBE against r²SCAN": {"on_each_member's_sign": {"agree": 2, "disagree": 0}, "on_each_pair's_order": {"agree": 1, "disagree": 0}, "mean_difference": 0.12, "mean_absolute_difference_as_percent_of_the_mean_size": 6.8, "mean_absolute_difference_in_changes_between_members_as_percent_of_their_mean_size": 5.6}}}]}